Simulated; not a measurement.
{"formula": "La3CoRh", "space_group": "P2_1/m", "property": "plasma frequency and Fermi velocity", "method": {"name": "r²SCAN", "program": "The DFT code and BoltzTraP2 26.3.1", "known_error": "In our tests on 28 metals, its plasma frequencies missed the measured ones by 13% in the median and were mostly too high, most of all in the magnets Fe and FeSn, at 1.7 and 2.6 times the measured."}, "notes": ["BoltzTraP2 interpolated the bands from 1494 irreducible k-points. The sums over the Fermi surface are at 300 K, without spin–orbit coupling. The plasma frequency is Drude's, unscreened. All electrons are taken to have one mean free path λ, which isn't calculated. Correlations that make electrons heavier are left out.", "These are the figures of the magnetic order that is given, and can change much with that order.", "The remaining notes are on the crystal's structure and ground state.", "r²SCAN puts the magnetic metals Cr, Fe and Co too low in energy beside many of their compounds, so one that has been made can seem unstable, most of all where that element is among its competing phases.", "r²SCAN can give a metal moments that are too large, or that the real one lacks, and can choose the wrong order."], "caution": "The crystal's structure or ground state is in some doubt; see the notes after the results.", "structure": {"cell": {"a": 7.4, "b": 3.931, "c": 10.075, "beta": 104.37}, "sites": [["La", "2e", 0.1417, 0.25, 0.2946], ["La", "2e", 0.268, 0.25, 0.9629], ["La", "2e", 0.6427, 0.25, 0.3453], ["Co", "2e", 0.0377, 0.25, 0.5522], ["Rh", "2e", 0.6218, 0.25, 0.8358]], "relaxed_in": "r²SCAN", "starting_structure": "a calculated one from the Alexandria database"}, "values": {"plasma_frequency_eV": 2.18, "rms_fermi_velocity_1e5_m_per_s": 2.57, "resistivity_times_mean_free_path_1e-16_ohm_m2": 28.8, "lowest_plasma_frequency_eV": 1.93, "highest_plasma_frequency_eV": 2.54, "resistivity_times_mean_free_path_along_best_axis_1e-16_ohm_m2": 23.1, "resistivity_times_mean_free_path_along_worst_axis_1e-16_ohm_m2": 33.6, "spin_polarisation_of_current_percent": 16}, "ground_state": {"method": "r²SCAN", "program": "dft", "energy_above_hull_meV_per_atom": 90, "magnetic_order": "ferromagnetic", "kind_of_order_is_decided_in_this_method": false}, "notes_on_the_results": {"notes": ["The plasma frequency is 2.54 eV along b, 2.02 along [101] and 1.93 at 19° from [10−1], with a root mean square of 2.18.", "The resistivity times λ is 23.1 × 10⁻¹⁶ Ω m² along b, 31.9 at 23° from [101] and 33.6 at 5° from [10−1], with a harmonic mean of 28.8.", "The mean plasma frequency is 1.66 eV for the majority spin and 1.41 eV for the minority spin, which add in squares. In these sums the two spins have 0.41 and 0.37 states per eV and atom, with root-mean-square velocities of 2.70 and 2.41 × 10⁵ m/s. With one relaxation time, the current's spin polarisation is 16%, in favour of the majority spin.", "The remaining notes are on the crystal's structure and ground state.", "The magnetic order is undecided, since the lowest states are too close to rank with confidence."]}, "run_times": {"this_property": ["r²SCAN single point with band energies, 9 runs (10 atoms, 320 k-points, spin-polarised): from 74 s (bands at 210 k-points) to 2.0 min (bands at 544 k-points) on 16 vCPUs (AMD EPYC), summing to 14 min.", "BoltzTraP2, band interpolation and Boltzmann transport, 4 runs (10 atoms, 15 bands): from 3 s (84 irreducible k-points) to 11 s (1,494 irreducible k-points) on 4 vCPUs (AMD EPYC), summing to 22 s.", "Together these used 3.8 vCPU-hours."]}}